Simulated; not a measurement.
{"formula": "MgAl6O10", "space_group": "Cm", "property": "electronic permittivity and Born charges", "method": {"name": "HSE06 perturbation theory, with the ions held, on the structure from r²SCAN", "program": "dft", "known_error": "In our tests of HSE06 on 19 crystals without moments, the electronic permittivity was typically 2% from the measured one, and at worst 35% too low."}, "notes": ["The indices and the reflectance, at normal incidence, hold well below the gap and above the vibrations, and the polarisability is by Clausius and Mossotti's relation. A single permittivity is a mean over directions, and the single index and the reflectance follow from the mean electronic permittivity. The principal indices are listed lowest first, and the birefringence is their spread.", "Tensors have x along a and y in the plane of a and b, and a Born tensor is that of the atom at its site's listed position, with a row for each direction of the field. An element's sites are numbered in the structure's order.", "The structure's stability wasn't tested in HSE06.", "The remaining notes are on the crystal's structure and ground state.", "The gap in r²SCAN is typically 20 to 30% too narrow, by our tests."], "caution": "The crystal's structure or ground state is in some doubt; see the notes after the results.", "structure": {"cell": {"a": 9.772, "b": 5.668, "c": 23.122, "beta": 98.43}, "sites": [["Mg", "2a", 0.0014, 0, 0], ["Mg", "2a", 0.0565, 0, 0.1552], ["Mg", "2a", 0.4064, 0, 0.2056], ["Mg", "2a", 0.6505, 0, 0.9487], ["Al", "2a", 0.1205, 0, 0.8731], ["Al", "2a", 0.1471, 0, 0.3892], ["Al", "2a", 0.1929, 0, 0.6063], ["Al", "2a", 0.2476, 0, 0.7504], ["Al", "2a", 0.3262, 0, 0.9753], ["Al", "2a", 0.4649, 0, 0.3614], ["Al", "2a", 0.5103, 0, 0.578], ["Al", "2a", 0.5286, 0, 0.0781], ["Al", "2a", 0.6003, 0, 0.8072], ["Al", "2a", 0.7314, 0, 0.1799], ["Al", "2a", 0.7262, 0, 0.6832], ["Al", "2a", 0.8044, 0, 0.4115], ["Al", "2a", 0.8566, 0, 0.5557], ["Al", "2a", 0.9334, 0, 0.2834], ["Al", "4b", 0.0799, 0.2503, 0.484], ["Al", "4b", 0.1841, 0.2521, 0.283], ["Al", "4b", 0.2792, 0.2495, 0.0781], ["Al", "4b", 0.3751, 0.2547, 0.8732], ["Al", "4b", 0.4724, 0.2554, 0.6842], ["O", "2a", 0.0705, 0, 0.7211], ["O", "2a", 0.088, 0, 0.2428], ["O", "2a", 0.1643, 0, 0.5293], ["O", "2a", 0.196, 0, 0.0321], ["O", "2a", 0.2768, 0, 0.3326], ["O", "2a", 0.2748, 0, 0.8282], ["O", "2a", 0.3776, 0, 0.1225], ["O", "2a", 0.3814, 0, 0.6306], ["O", "2a", 0.4546, 0, 0.924], ["O", "2a", 0.494, 0, 0.4364], ["O", "2a", 0.5704, 0, 0.7256], ["O", "2a", 0.6024, 0, 0.2367], ["O", "2a", 0.6694, 0, 0.5311], ["O", "2a", 0.6815, 0, 0.0366], ["O", "2a", 0.7765, 0, 0.8329], ["O", "2a", 0.7836, 0, 0.3305], ["O", "2a", 0.8623, 0, 0.1289], ["O", "2a", 0.8739, 0, 0.6348], ["O", "2a", 0.972, 0, 0.9168], ["O", "2a", 0.9913, 0, 0.4322], ["O", "4b", 0.026, 0.2492, 0.8327], ["O", "4b", 0.0377, 0.2356, 0.3307], ["O", "4b", 0.1152, 0.2722, 0.6317], ["O", "4b", 0.1391, 0.2776, 0.1289], ["O", "4b", 0.2163, 0.2502, 0.4307], ["O", "4b", 0.2349, 0.219, 0.9241], ["O", "4b", 0.3254, 0.2776, 0.2368], ["O", "4b", 0.3197, 0.2502, 0.7209], ["O", "4b", 0.4214, 0.2247, 0.032], ["O", "4b", 0.4408, 0.2498, 0.5326]], "relaxed_in": "r²SCAN", "starting_structure": "a calculated one from the Materials Project"}, "values": {"electronic_permittivity": 2.92, "refractive_index": 1.71, "principal_refractive_indices": [1.707, 1.709, 1.711], "birefringence": 0.005, "reflectance_below_the_gap": 0.069, "electronic_polarisability_Å3_per_formula_unit": 14.8, "electronic_permittivity_tensor": [[2.92, 0, 0], [0, 2.93, 0], [0, 0, 2.92]], "born_charges_e": [{"site": "Mg1", "mean": 2.06, "tensor": [[2.05, 0, 0], [0, 2.05, 0], [0, 0, 2.06]]}, {"site": "Mg2", "mean": 2.05, "tensor": [[2.02, 0, 0], [0, 2.02, 0], [0, 0, 2.09]]}, {"site": "Mg3", "mean": 2.06, "tensor": [[2.05, 0, 0], [0, 2.04, 0], [0, 0, 2.09]]}, {"site": "Mg4", "mean": 2.05, "tensor": [[1.99, 0, 0], [0, 1.99, 0], [0, 0, 2.18]]}, {"site": "Al1", "mean": 2.9, "tensor": [[3.13, 0, 0.1], [0, 2.95, 0], [0.13, 0, 2.62]]}, {"site": "Al2", "mean": 2.92, "tensor": [[2.78, 0, -0.09], [0, 3.06, 0], [-0.11, 0, 2.93]]}, {"site": "Al3", "mean": 2.89, "tensor": [[2.93, 0, 0.15], [0, 2.86, 0], [0.09, 0, 2.86]]}, {"site": "Al4", "mean": 2.82, "tensor": [[2.68, 0, 0], [0, 2.68, 0], [0.01, 0, 3.1]]}, {"site": "Al5", "mean": 2.82, "tensor": [[2.52, 0, 0], [0, 2.52, 0], [0, 0, 3.41]]}, {"site": "Al6", "mean": 2.85, "tensor": [[2.98, 0, 0.15], [0, 2.9, 0], [0.09, 0, 2.68]]}, {"site": "Al7", "mean": 2.94, "tensor": [[2.77, 0, -0.09], [0, 3.09, 0], [-0.1, 0, 2.94]]}, {"site": "Al8", "mean": 2.81, "tensor": [[3.25, 0, 0.26], [0, 2.52, 0], [0.27, 0, 2.66]]}, {"site": "Al9", "mean": 2.76, "tensor": [[2.62, 0, 0], [0, 2.63, 0], [0.01, 0, 3.02]]}, {"site": "Al10", "mean": 2.81, "tensor": [[2.5, 0, -0.01], [0, 2.51, 0], [0, 0, 3.41]]}, {"site": "Al11", "mean": 2.94, "tensor": [[3.09, 0, 0.02], [0, 3.08, 0], [0.02, 0, 2.66]]}, {"site": "Al12", "mean": 2.82, "tensor": [[3.04, 0, 0.02], [0, 2.68, 0], [0.07, 0, 2.76]]}, {"site": "Al13", "mean": 2.8, "tensor": [[3.03, 0, 0], [0, 2.67, 0], [0.05, 0, 2.7]]}, {"site": "Al14", "mean": 2.85, "tensor": [[3.2, 0, 0.18], [0, 2.69, 0], [0.18, 0, 2.66]]}, {"site": "Al15", "mean": 2.95, "tensor": [[2.67, 0.07, -0.16], [0.07, 3.09, -0.09], [-0.18, -0.12, 3.11]]}, {"site": "Al16", "mean": 2.84, "tensor": [[2.78, 0.21, -0.11], [0.21, 3.06, -0.15], [-0.1, -0.15, 2.68]]}, {"site": "Al17", "mean": 2.81, "tensor": [[2.7, -0.32, -0.13], [-0.32, 3.07, 0.22], [-0.13, 0.23, 2.66]]}, {"site": "Al18", "mean": 2.9, "tensor": [[2.99, 0.08, -0.06], [0.08, 3.09, -0.09], [-0.07, -0.11, 2.62]]}, {"site": "Al19", "mean": 2.92, "tensor": [[3.04, 0.01, -0.02], [0.01, 3.06, 0.01], [-0.01, 0, 2.67]]}, {"site": "O1", "mean": -1.88, "tensor": [[-2.0, 0, -0.37], [0, -1.95, 0], [-0.39, 0, -1.69]]}, {"site": "O2", "mean": -1.91, "tensor": [[-1.91, 0, 0], [0, -1.93, 0], [0.01, 0, -1.9]]}, {"site": "O3", "mean": -1.87, "tensor": [[-1.49, 0, -0.23], [0, -1.95, 0], [-0.2, 0, -2.16]]}, {"site": "O4", "mean": -1.91, "tensor": [[-1.9, 0, 0.01], [0, -1.91, 0], [0, 0, -1.93]]}, {"site": "O5", "mean": -1.99, "tensor": [[-2.24, 0, -0.14], [0, -1.91, 0], [-0.13, 0, -1.82]]}, {"site": "O6", "mean": -1.99, "tensor": [[-1.84, 0, 0.01], [0, -1.84, 0], [0, 0, -2.3]]}, {"site": "O7", "mean": -1.92, "tensor": [[-1.92, 0, 0.01], [0, -1.92, 0], [0, 0, -1.93]]}, {"site": "O8", "mean": -1.98, "tensor": [[-2.25, 0, -0.07], [0, -1.87, 0], [-0.1, 0, -1.84]]}, {"site": "O9", "mean": -1.92, "tensor": [[-1.9, 0, 0.06], [0, -1.88, 0], [0.01, 0, -1.97]]}, {"site": "O10", "mean": -1.86, "tensor": [[-1.51, 0, -0.25], [0, -1.97, 0], [-0.23, 0, -2.1]]}, {"site": "O11", "mean": -2.0, "tensor": [[-1.84, 0, 0], [0, -1.85, 0], [0.01, 0, -2.3]]}, {"site": "O12", "mean": -1.91, "tensor": [[-1.89, 0, 0.04], [0, -1.88, 0], [0, 0, -1.96]]}, {"site": "O13", "mean": -1.99, "tensor": [[-2.23, 0, -0.13], [0, -1.86, 0], [-0.09, 0, -1.88]]}, {"site": "O14", "mean": -1.91, "tensor": [[-1.89, 0, 0], [0, -1.9, 0], [0, 0, -1.94]]}, {"site": "O15", "mean": -1.88, "tensor": [[-1.97, 0, -0.4], [0, -1.99, 0], [-0.37, 0, -1.68]]}, {"site": "O16", "mean": -1.97, "tensor": [[-1.85, 0, 0.05], [0, -1.83, 0], [0.02, 0, -2.23]]}, {"site": "O17", "mean": -1.92, "tensor": [[-1.89, 0, -0.02], [0, -1.92, 0], [-0.01, 0, -1.95]]}, {"site": "O18", "mean": -1.98, "tensor": [[-1.9, 0, 0.06], [0, -1.88, 0], [0.04, 0, -2.15]]}, {"site": "O19", "mean": -1.93, "tensor": [[-1.98, 0, 0], [0, -1.98, 0], [0, 0, -1.83]]}, {"site": "O20", "mean": -1.99, "tensor": [[-2.22, 0, -0.12], [0, -1.86, 0], [-0.08, 0, -1.91]]}, {"site": "O21", "mean": -1.88, "tensor": [[-1.99, 0.01, 0.2], [0.01, -1.98, 0.35], [0.19, 0.33, -1.69]]}, {"site": "O22", "mean": -1.98, "tensor": [[-1.96, 0.12, 0.06], [0.13, -2.12, -0.17], [0.04, -0.12, -1.85]]}, {"site": "O23", "mean": -1.98, "tensor": [[-1.92, 0.14, 0.01], [0.16, -2.12, -0.1], [0.02, -0.09, -1.89]]}, {"site": "O24", "mean": -1.92, "tensor": [[-1.91, 0.01, 0.01], [0.01, -1.9, 0.02], [0, 0, -1.95]]}, {"site": "O25", "mean": -1.87, "tensor": [[-1.89, -0.34, 0.24], [-0.29, -2.0, -0.12], [0.24, -0.13, -1.74]]}, {"site": "O26", "mean": -1.92, "tensor": [[-1.88, 0.01, -0.03], [0.01, -1.9, 0.05], [-0.01, 0.01, -1.97]]}, {"site": "O27", "mean": -1.91, "tensor": [[-1.89, 0.01, -0.01], [0.01, -1.9, 0.03], [0, -0.01, -1.95]]}, {"site": "O28", "mean": -1.88, "tensor": [[-1.97, -0.02, 0.18], [-0.02, -1.99, 0.32], [0.19, 0.35, -1.68]]}, {"site": "O29", "mean": -1.92, "tensor": [[-1.91, 0, 0], [0, -1.91, -0.01], [0, 0, -1.93]]}, {"site": "O30", "mean": -1.88, "tensor": [[-1.88, 0.34, 0.23], [0.31, -2.0, 0.12], [0.23, 0.13, -1.76]]}]}, "measured": ["Measured on MgAl6O10 (spinel, Fd-3m): refractive index 1.7266 (at 589 nm, synthetic, MgO.3Al2O3).", "Measured on MgAl6O10 (spinel, Fd-3m): refractive index 1.7266 (at 589 nm, synthetic)."], "ground_state": {"method": "r²SCAN", "program": "dft", "energy_above_hull_meV_per_atom": 38, "magnetic_order": "none"}, "notes_on_the_results": {"notes": ["The remaining notes are on the crystal's structure and ground state.", "Learned potentials relaxed some other structures of this formula and put them higher, and DFT didn't calculate them, so one may still be lower."]}, "run_times": {"this_property": ["HSE06 single point (68 atoms, 9 k-points): 32 s on 16 vCPUs (AMD EPYC).", "HSE06 DFPT permittivity and Born charges with their ground state (68 atoms, 9 k-points, further k-points of its own for the field's response): 4.8 min on 32 vCPUs (Intel Xeon).", "Together these used 2.7 vCPU-hours."]}}